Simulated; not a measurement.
{"formula": "PdAuF4", "space_group": "C2/c", "property": "surface energy and work function", "of": {"face": "(0 0 1)", "termination": "half a plane of Au, with F at 0.91 Å beneath it as cut"}, "method": {"name": "r²SCAN on a slab", "program": "dft", "known_error": "In our r²SCAN tests on four faces of Fe and Ni, work functions were 0.25 to 1.0 eV too low, and Fe's mean surface energy matched measurement; other magnets' are untested."}, "notes": ["The slab was started in the crystal's magnetic order, and no other was tried at the face.", "The surface stress is rough: in our test on one face of a metal, it went from 0.8 to 1.9 N/m with the mesh and the thickness.", "The moments are sizes, for each element's outermost atoms, however deep those lie. Each is within a sphere whose radius is about 0.4 of its atom's shortest bond, so a change in that bond at the face changes the value by that alone.", "The cut leaves half of one plane on each side, and a face that ends in a whole plane can have very different values.", "The cut breaks 4.4 Pd–F (2.19 Å) and 2.2 Au–F (2.01 Å) bonds per nm², for the two new faces together.", "The slab is bare and stoichiometric. A learned potential (PET-OMat) chose its cut and starting positions, from which r²SCAN relaxed it, with its middle held. A reconstruction may have been missed, and no other thickness was tried.", "The values leave out spin–orbit coupling.", "The remaining notes are on the crystal's structure and ground state.", "Without a U, r²SCAN can turn an insulating oxide or halide with moments into a metal.", "r²SCAN can give a metal moments that are too large, or that the real one lacks, and can choose the wrong order."], "caution": "Some of these results are doubtful; see the notes after them.", "values": {"surface_energy_J_per_m2": 0.37, "work_function_eV": 6.6, "tensile_surface_stress_averaged_over_directions_N_per_m": 0.8, "outer_atoms_move_out_from_slab_middle_A": {"Au": -0.6}, "moment_within_spheres_of_topmost_atoms_μB": {"Pd": 0.4}, "their_moment_within_spheres_in_the_crystal_μB": {"Pd": 0.83}}, "structure": {"cell": {"a": 7.008, "b": 12.857, "c": 5.419, "beta": 128.07}, "sites": [["Pd", "4e", 0, 0.3109, 0.25], ["Au", "4a", 0, 0, 0], ["F", "8f", 0.1842, 0.4237, 0.2124], ["F", "8f", 0.1992, 0.1993, 0.249]], "relaxed_in": "r²SCAN", "starting_structure": "a calculated one from the Alexandria database", "slab": {"atoms": 72, "thickness_A": 12.8, "surface_cell": {"a": 7.01, "b": 12.86, "gamma": 90.0}}}, "ground_state": {"method": "r²SCAN", "program": "dft", "energy_above_hull_meV_per_atom": 95, "magnetic_order": "antiferromagnetic"}, "notes_on_the_results": {"notes": ["Relaxing forms new Au–F bonds of 2.02 Å in place of severed ones.", "It moves Au atoms by up to 1.5 Å, so the values are of a face that has rearranged, and may no longer end as it was cut.", "The atoms of so soft a crystal can stay where the learned potential left them, with forces under the limit, so the outer atoms' moves are unsure.", "Another cut of this face gives 0.34 J/m², as the mean of its two sides."]}, "run_times": {"this_property": ["The learned potential PET-OMat, first guess at the structure, which DFT may not use (24 atoms): 14 s on 4 vCPUs (AMD EPYC).", "The learned potential PET-OMat, screening and relaxations of candidate slabs, 5 runs: from 2.2 min (at most 96 atoms, 1 face) to 11 min (at most 96 atoms, 12 faces) on 16 vCPUs, summing to 22 min.", "r²SCAN relaxation in a fixed cell, 6 runs (spin-polarised, cell with vacuum): from 5.2 min (48 atoms, 28 k-points, 9 steps) to 39 min (72 atoms, 21 k-points, 14 steps) on 16 vCPUs (Intel Xeon), summing to 87 min.", "r²SCAN single point, 9 runs (spin-polarised): from 2.9 min (24 atoms, 640 k-points) to 18 min (72 atoms, 40 k-points, cell with vacuum) on 16 vCPUs (Intel Xeon), summing to 73 min.", "Together these used 49 vCPU-hours.", "These runs were for 6 cuts of its faces together."]}}